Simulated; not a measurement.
{"formula": "RbUS4", "space_group": "C2/c", "property": "effective masses", "method": {"name": "r²SCAN+rVV10 without spin–orbit coupling or phonons, as the bare bands' conductivity masses, averaged over each edge's carriers at 300 K", "program": "The DFT code and BoltzTraP2 26.3.1"}, "notes": ["A carrier's mass is the harmonic mean over directions.", "The distance to the next band is the least at one k-point, among the states within 0.1 eV of the edge.", "The moments are held in their order, which a real crystal may have lost at 300 K. Another order, even of nearly the same energy, can halve or double a heavy mass.", "Values are capped at 50 mₑ. A heavier mass is only rough, and the interpolation's noise can make it far too light.", "In reality an actinide's 5f bands are much changed by spin–orbit coupling and by correlation, which are left out, so the figures for any edge that is made of them are only a rough guide.", "Coordinates of k are in the reciprocal axes of the conventional cell.", "The remaining notes are on the crystal's structure and ground state.", "A partly filled 5f shell has several states in r²SCAN, and a calculation can end in one that is up to 0.1 eV per atom above the lowest, with another gap and another ranking of the magnetic orders.", "The ground state's moments on uranium are the spins alone, without the orbital moments that spin–orbit coupling brings. The real moments on uranium, and their order, may be quite different, or they may vanish.", "r²SCAN puts the filled 5f levels of uranium too high and the empty ones too low, so the real gap may be much wider than r²SCAN's.", "With spin–orbit coupling a gap in r²SCAN+rVV10 is usually too narrow, so it needn't be nearer the real one than the gap without.", "r²SCAN+rVV10 can choose the wrong magnetic order, or give one to a crystal that really has none."], "caution": "Some of these results are doubtful; see the notes after them.", "values": {"electron_mass_mₑ": 13, "electron_masses_by_direction_mₑ": {"at 2° from the normal to the ab plane": 6.3, "at 2° from a": 17, "along b": "over 50"}, "electron_density_of_states_mass_mₑ": 13, "effective_density_of_conduction_states_at_300_K_per_cm3": 1.2e+21, "conduction_bottom_at": "Γ", "distance_to_the_next_conduction_band_of_its_spin_eV": 0.0, "hole_mass_mₑ": 11, "hole_masses_by_direction_mₑ": {"at 2° from [101]": 5.0, "at 21° from [10−1]": 17, "along b": "over 50"}, "hole_density_of_states_mass_mₑ": 13, "effective_density_of_valence_states_at_300_K_per_cm3": 1.2e+21, "valence_top_at": "near k = (0.74, 0, 0.28)", "distance_to_the_next_valence_band_of_its_spin_eV": 0.0}, "structure": {"cell": {"a": 9.692, "b": 10.573, "c": 7.105, "beta": 106.2}, "sites": [["Rb", "4e", 0, 0.1436, 0.25], ["U", "4e", 0, 0.5848, 0.25], ["S", "8f", 0.1043, 0.185, 0.8421], ["S", "8f", 0.1498, 0.4212, 0.4947]], "relaxed_in": "r²SCAN+rVV10", "starting_structure": "a calculated one from the Alexandria database"}, "ground_state": {"method": "r²SCAN+rVV10", "program": "dft", "energy_above_hull_meV_per_atom": 101, "magnetic_order": "antiferromagnetic"}, "notes_on_the_results": {"notes": ["Electrons, whose edge lies at Γ: 6.30 mₑ at 2° from the normal to the ab plane, 17.2 at 2° from a and 52 along b, with a harmonic mean of 12.7. Their density-of-states mass, with all bands and valleys, is 13.0 mₑ. At the edge's own wavevector, the next band of its spin lies 0.01 eV higher. Among the states within 0.1 eV of the edge, that vertical distance falls to zero.", "Holes, whose edge lies at a point near k = (0.74, 0, 0.28): 4.97 mₑ at 2° from [101], 16.6 at 21° from [10−1] and 74 along b, with a harmonic mean of 10.9. Their density-of-states mass, with all bands and valleys, is 13.0 mₑ. At the edge's own wavevector, the next band of its spin lies 0.08 eV lower. Among the states within 0.1 eV of the edge, that vertical distance falls to zero.", "The gap of these bands, 1.06 eV, is well under HSE06's, 1.77, so their edges may be other states than the real ones, or have other shapes.", "The remaining notes are on the crystal's structure and ground state.", "The crystal's relaxation moved far from the starting structure."], "on_the_method": {"known_error": "We have no test on magnets or on bands as narrow as its electrons' and holes', whose masses depend strongly on the functional, and whose real carriers often hop as small polarons."}}, "run_times": {"this_property": ["r²SCAN+rVV10 single point with band energies, 6 runs (12 atoms, 128 k-points, spin-polarised): from 16 s (bands at 2 k-points) to 1.9 min (bands at 320 k-points) on 16 vCPUs, summing to 4.9 min.", "BoltzTraP2, band interpolation and Boltzmann transport (12 atoms, 16 bands, 514 irreducible k-points): 7 s on 4 vCPUs (AMD EPYC).", "Together these used 79 vCPU-minutes."]}}